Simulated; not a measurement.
{"formula": "Cu2Al2TeSe3", "space_group": "C2", "property": "point defect", "of": {"defect": "Al on Cu's site"}, "method": {"name": "HSE06 supercell at one k-point, with the atoms held where r²SCAN left them after a search in PBEsol, and corrected for its size", "program": "VASP 6.6.1, with our DFT code for the band gap and the permittivities, and pydefect 0.10.1 for the correction", "known_error": "This sort of defect wasn't checked systematically, but donors' levels deeper than 0.1 eV were 0.3 eV from measured ones on average, and anion vacancies' 0.5 eV."}, "notes": ["Charges from +2 to −2 were calculated, in a supercell of 48 atoms whose images lie 10.7 Å apart. There, at one mean-value k-point, away from Γ, VASP relaxed 20 defect structures with PBEsol, and then, with r²SCAN, the best at each charge that the defect held. A relaxation stops, often at its first step in the second functional, once it is predicted to gain under 4 meV more in the first or 8 meV in the second, and that gain is counted. One that runs out of steps may have up to 50 meV left. The size correction (after Kumagai and Oba) uses a static permittivity of 9.1 to 9.6 by axis.", "Only the nearest neighbours are listed, so longer bonds may be left out.", "The remaining notes are on the crystal's structure and ground state.", "r²SCAN puts Cu's and Ag's filled d levels too high, so such a compound's gap is typically 0.6 to 1.1 eV too narrow, and can close."], "values": {"host_band_gap_eV": 2.09, "stable_charges": [2, 0], "transition_levels": [{"charges": "+2/0", "above_valence_band_eV": 1.29, "below_conduction_band_eV": 0.8}]}, "structure": {"cell": {"a": 12.59, "b": 5.707, "c": 5.71, "beta": 116.33}, "sites": [["Cu", "4c", 0.1308, 0, 0.8678], ["Al", "4c", 0.1294, 0.5241, 0.3908], ["Te", "2a", 0, 0.2559, 0], ["Se", "2b", 0, 0.7636, 0.5], ["Se", "4c", 0.25, 0.2647, 0.746]], "relaxed_in": "r²SCAN", "starting_structure": "a calculated one from the Open Quantum Materials Database"}, "ground_state": {"method": "r²SCAN", "program": "our DFT code", "energy_above_hull_meV_per_atom": 16, "magnetic_order": "none"}, "notes_on_the_results": {"notes": ["VASP then ran HSE06 on five of the defect's structures and on the perfect cell, with the atoms held. Those are the states that were stable in r²SCAN or might become so, and the hybrid hasn't tested any other charge. The valence-band top is the perfect cell's highest level, moved by r²SCAN's step from its k-point to the true top, and the gap of 2.1 eV is HSE06's by our DFT code. These values leave out spin–orbit coupling, which narrows the ground state's gap by 0.04 eV.", "As the Fermi level rises through the gap, the defect's charge goes from +2 to 0. (+2/0) lies 1.29 eV above the valence-band top and 0.80 eV below the conduction-band bottom. It takes more than one electron at once (negative U), and there the charge +1 lies 0.17 eV higher. No negative state was found to be stable in the gap (though the crossing (0/−2) lies only 0.14 eV inside the conduction band).", "Counting from the valence-band top, the study from r²SCAN's energies, in the same gap, has (+2/0) at 1.37 eV.", "At a charge of +2, it has 3 Se at 2.43 Å and 1 Te at 2.58 Å, where Cu had 3 Se at 2.44 Å and 1 Te at 2.55 Å. At a charge of 0, it has 3 Se at 2.56 Å, 1 Al at 2.61 Å and 1 Te at 3.24 Å, where Cu had 3 Se at 2.44 Å and 1 Te at 2.55 Å, and lies 0.9 Å off the site."]}, "run_times": {"this_property": ["Our DFT code, r²SCAN single point (8 atoms, 48 k-points): 7 s on 4 vCPUs (Intel Xeon 6975P-C).", "Our DFT code, HSE06 single point with band energies (8 atoms, 75 k-points, bands at 2 k-points): 97 s on 16 vCPUs (AMD EPYC).", "Our DFT code, r²SCAN single point with band energies (8 atoms, 5×5×5 k-mesh, bands at 4 k-points): 20 s on 4 vCPUs (AMD EPYC).", "Our DFT code, r²SCAN DFPT Γ-point phonons, permittivity and Born charges with their ground state (8 atoms, 128 k-points, further k-points of its own for the field's response): 79 s on 16 vCPUs (AMD EPYC).", "pydefect, finite-size charge corrections, 26 runs: 2 to 4 s each on 4 vCPUs (AMD EPYC), summing to 69 s.", "Its runs, timed or not, include those on the perfect crystal, and the semilocal search for the defect's structures."]}}